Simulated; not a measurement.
{"formula": "Nb4MnRh5", "space_group": "P4/mmm", "property": "magnetic ground state among collinear orders", "method": {"name": "r²SCAN", "program": "dft", "known_error": "On metals of V to Ni other than oxides and halides in our tests, it told rightly whether a magnet has a net moment or is an antiferromagnet in 82 of 96, made strong magnets' net moments 14% too large on average, and gave moments to 13 of 22 that have no magnetic order. Its competing phases and elements may have used any of our builds. Put on one zero, their energies agreed within 0.13 meV per atom in nine of ten, but about one magnetic run in fifty ended in another state."}, "notes": ["The moments are spins alone, and a site's is that within a sphere whose radius is about 0.4 of its atom's shortest bond.", "A label such as Rh2 counts that element's sites, in the structure's order.", "Plain r²SCAN's moments in the antiferromagnetic metals that we tested were about right where the measured ones are large, but 1 to 2 μB too high where those are about 2 μB or less. Plain r²SCAN also gives moments, small or large, to many metals that have no magnetic order."], "caution": "Some of these results are doubtful; see the notes after them.", "structure": {"cell": {"a": 2.86, "c": 18.709}, "sites": [["Nb", "2g", 0, 0, 0.1927], ["Nb", "2g", 0, 0, 0.3975], ["Mn", "1a", 0, 0, 0], ["Rh", "1d", 0.5, 0.5, 0.5], ["Rh", "2h", 0.5, 0.5, 0.0917], ["Rh", "2h", 0.5, 0.5, 0.2951]], "relaxed_in": "r²SCAN", "starting_structure": "a calculated one from the Alexandria database"}, "values": {"magnetic_order": "antiferromagnetic", "kind_of_order_is_decided_in_this_method": true, "net_moment_μB_per_formula_unit": 0.0, "site_moments_μB": {"Mn": [3.89, -3.89], "Rh2": [0.11, -0.11]}, "list_of_orders": [{"order": "spins opposed in all of the Mn–Mn pairs at 2.88 Å and none at 18.49 Å", "energy_meV_per_magnetic_atom": -59}, {"order": "the ground state's order (spins opposed in half of the Mn–Mn pairs at 2.88 Å and half at 18.49 Å)", "energy_meV_per_magnetic_atom": -53}, {"order": "spins opposed in all of the Mn–Mn pairs at 2.88 Å and half at 18.49 Å", "energy_meV_per_magnetic_atom": -51}, {"order": "spins opposed in half of the Mn–Mn pairs at 2.88 Å and none at 18.49 Å", "energy_meV_per_magnetic_atom": -51}, {"order": "parallel spins", "energy_meV_per_magnetic_atom": 0}]}, "ground_state": {"method": "r²SCAN", "program": "dft", "energy_above_hull_meV_per_atom": 11}, "notes_on_the_results": {"notes": ["By their coarse meshes of k-points, the list's energies can be several meV off.", "Spins are opposed in half of the Mn–Mn pairs at 2.86 Å and in half at 4.05 Å. The spins form (111) layers 2.0 Å apart, two up and two down.", "This is the lowest state found from ten collinear starts. The list's distances and energies, per Mn, are from rougher runs with fewer k-points, on the structure relaxed from parallel spins. With the two compared states relaxed and with the full k-points, this state lies 71 meV per Mn below parallel spins. The order that is lowest in the list ends 4.8 meV per Mn above this one. The list leaves out further states, from −50 up.", "By our own fit to the orders' energies, the Mn–Mn pairs at 2.88 Å favour opposed spins, yet this order has half of them parallel. So a non-collinear order, which this search leaves out, may be lower.", "In its magnetic order, a distortion shifts atoms by up to 0.02 Å, which is averaged out in the structure that is given."]}}